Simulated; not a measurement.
{"formula": "YTaO4", "space_group": "I4_1/a", "property": "electronic permittivity and Born charges", "method": {"name": "HSE06 perturbation theory, with the ions held, on the structure from r²SCAN", "program": "dft", "known_error": "In our tests of HSE06 on 19 crystals without moments, the electronic permittivity was typically 2% from the measured one, and at worst 35% too low."}, "notes": ["The indices and the reflectance, at normal incidence, hold well below the gap and above the vibrations, and the polarisability is by Clausius and Mossotti's relation. A single permittivity is a mean over directions, and the single index and the reflectance follow from the mean electronic permittivity. The principal indices are listed lowest first, and the birefringence is their spread.", "Tensors have x along a and y in the plane of a and b, and a Born tensor is that of the atom at its site's listed position, with a row for each direction of the field.", "The structure's stability wasn't tested in HSE06.", "The values leave out spin–orbit coupling.", "The remaining notes are on the crystal's structure and ground state.", "In a wide-gap oxide of Ti, V, Nb, Ta, Mo or W, the gap in r²SCAN is typically 0 to 15% below the measured edge of absorption, by our tests."], "caution": "The crystal's structure or ground state is in some doubt; see the notes after the results.", "structure": {"origin_choice": 2, "cell": {"a": 5.198, "c": 10.96}, "sites": [["Y", "4a", 0, 0.25, 0.125], ["Ta", "4b", 0, 0.25, 0.625], ["O", "16f", 0.1793, 0.0015, 0.7156]], "relaxed_in": "r²SCAN", "starting_structure": "a guess, made by putting other elements into another crystal's structure, and relaxing or resizing it with learned potentials"}, "values": {"electronic_permittivity": 3.99, "refractive_index": 2.0, "principal_refractive_indices": [1.971, 2.012, 2.012], "birefringence": 0.041, "reflectance_below_the_gap": 0.111, "electronic_polarisability_Å3_per_formula_unit": 8.83, "electronic_permittivity_tensor": [[4.05, 0, 0], [0, 4.05, 0], [0, 0, 3.88]], "born_charges_e": [{"site": "Y", "mean": 4.15, "tensor": [[4.27, -0.19, 0], [0.19, 4.27, 0], [0, 0, 3.91]]}, {"site": "Ta", "mean": 5.3, "tensor": [[5.38, 0.23, 0], [-0.23, 5.38, 0], [0, 0, 5.15]]}, {"site": "O", "mean": -2.36, "tensor": [[-2.24, 0.76, -0.48], [0.77, -2.58, 0.65], [-0.37, 0.71, -2.26]]}]}, "ground_state": {"method": "r²SCAN", "program": "dft", "energy_above_hull_meV_per_atom": 15, "magnetic_order": "none"}, "notes_on_the_results": {"notes": ["The remaining notes are on the crystal's structure and ground state.", "The crystal lies 15 meV per atom above another structure of this formula, a measured one (COD 1535553) in space group P2/c."]}, "run_times": {"this_property": ["HSE06 single point (12 atoms, 16 k-points): 7 s on 16 vCPUs (AMD EPYC).", "HSE06 DFPT permittivity and Born charges with their ground state (12 atoms, 16 k-points): 80 s on 16 vCPUs (AMD EPYC).", "Together these used 23 vCPU-minutes."]}}